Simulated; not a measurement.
{"formula": "FrLiZnPo2", "space_group": "I-4m2", "property": "relaxed structure and formation energy", "method": {"name": "r²SCAN+rVV10", "program": "our DFT code", "known_error": "On compounds with a large volume per atom in our tests, it missed measured formation enthalpies by 0.06 eV per atom and volumes by 1.7% on average."}, "notes": ["A learned potential took the relaxation's first steps, and DFT finished it. No distortion of lower symmetry was looked for, except any that an order of spins or orbitals brings, so the crystal may be unstable against one.", "The values with spin–orbit coupling rest on a further run, with no atom moved. All the others leave it out. In our tests on six compounds, our DFT code and VASP differed by 0.01 eV per atom on average in the coupling's effect on the formation energy.", "The hull is built from a list of measured and predicted phases of these elements, in the same method. Most of those were relaxed by a learned potential and then loosely by DFT, which in a few left the potential's cell as it was.", "The density takes Po's mass number as 209.", "Our list of phases has no other structure of this formula, so none was compared.", "Nearly all the compounds of Fr and Po from which the hull is built are copies of like elements' compounds, so a missing competing phase is likelier than usual.", "Polonium and francium have no stable isotopes, so this crystal is radioactive.", "Its two gaps alone don't show whether spin–orbit coupling has inverted the bands.", "Without spin–orbit coupling, the gap in r²SCAN+rVV10 of a compound of Pb, Bi or Po can be far wider than the real one, as it is in PbTe and Bi₂Te₃.", "With spin–orbit coupling a gap in r²SCAN+rVV10 is usually too narrow, unless the bands are inverted, so it needn't be nearer the real one than the gap without."], "structure": {"cell": {"a": 4.593, "c": 15.978}, "sites": [["Fr", "2a", 0, 0, 0], ["Li", "2c", 0, 0.5, 0.25], ["Zn", "2d", 0, 0.5, 0.75], ["Po", "4e", 0, 0, 0.3521]], "relaxed_in": "r²SCAN+rVV10", "before_relaxation": {"source": "a guess, made by putting other elements into another crystal's structure, with its cell estimated from like compounds, by learned potentials and a fit to DFT's volumes", "space_group": "I-4m2", "cell": {"a": 4.655, "c": 16.084}, "sites": [["Fr", "2a", 0, 0, 0], ["Li", "2c", 0, 0.5, 0.25], ["Zn", "2d", 0, 0.5, 0.75], ["Po", "4e", 0, 0, 0.3518]]}}, "values": {"formation_energy_eV_per_atom": -0.831, "energy_above_hull_meV_per_atom": 0, "band_gap_eV": 1.05, "gap_is_direct": true, "least_direct_gap_eV": 1.05, "density_g_per_cm3": 7.03, "volume_Å3_per_atom": 33.7, "magnetic_order": "none", "formation_energy_with_spin_orbit_eV_per_atom": -0.755, "band_gap_with_spin_orbit_eV": 0.32, "least_direct_gap_with_spin_orbit_eV": 0.32, "dimensions_of_bonding": 3, "is_polar": false, "nearest_neighbours_Å": {"Li–Po": 2.82, "Zn–Po": 2.82, "Fr–Po": 4.02}, "neighbours": {"Fr": "8 Po at 4.02 Å, 4 Fr at 4.59 Å, 4 Li at 4.61 Å and 4 Zn at 4.61 Å", "Li": "4 Po at 2.82 Å and 4 Zn at 3.25 Å", "Zn": "4 Po at 2.82 Å and 4 Li at 3.25 Å", "Po": "2 Li at 2.82 Å, 2 Zn at 2.82 Å and 4 Fr at 4.02 Å"}, "lowest_mixture_of_other_formulas": [{"formula": "Fr2Zn3Po4", "space_group": "Ibam", "share_of_atoms": 0.45, "formation_energy_eV_per_atom": -0.625, "structure_is_by_analogy": true}, {"formula": "Li2Po", "space_group": "Fm-3m", "share_of_atoms": 0.3, "formation_energy_eV_per_atom": -0.981, "structure_is_by_analogy": true}, {"formula": "Fr2ZnPo2", "space_group": "Ibam", "share_of_atoms": 0.25, "formation_energy_eV_per_atom": -0.851, "structure_is_by_analogy": true}], "energy_above_that_mixture_meV_per_atom": -43}, "notes_on_the_results": {"notes": ["The formation energy is relative to bcc Fr (a calculated form, as the solid has never been made), bcc Li, hcp Zn and simple cubic Po.", "The relaxed crystal is itself among the listed phases, one built by analogy with a form of CsLiZnTe₂.", "No moments survive from a start with parallel spins.", "The band gap is direct, at Γ."]}, "run_times": {"relaxation_and_ground_state": ["The learned potential PET-MAD, first guess at the structure, which DFT may not use (5 atoms): 21 s on 4 vCPUs (AMD EPYC).", "Our DFT code, r²SCAN+rVV10 single point, 3 runs (5 atoms): from 16 s (36 k-points) to 44 s (75 k-points, spin-polarised) on 4 vCPUs (Intel Xeon), summing to 86 s.", "Our DFT code, r²SCAN+rVV10 relaxation (5 atoms, 75 k-points, 9 steps): 2.3 min on 4 vCPUs (Intel Xeon).", "Our DFT code, r²SCAN+rVV10 single point with band energies, 2 runs (5 atoms, 75 k-points): 18 s (bands at 3 k-points) and 32 s (bands at 54 k-points) on 4 vCPUs (Intel Xeon).", "Our DFT code, r²SCAN+rVV10+SOC single point with band energies (5 atoms, 36 k-points, bands at 8 k-points): 54 s on 4 vCPUs (Intel Xeon).", "Our DFT code, r²SCAN+rVV10+SOC single point with band energies (5 atoms, 36 k-points, with a search for the band edges over many further k-points): 72 s on 16 vCPUs (Intel Xeon).", "Together these used 42 vCPU-minutes."]}}